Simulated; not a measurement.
{"formula": "Ti2Rh3Ir3", "space_group": "Pm", "property": "relaxed structure and formation energy", "method": {"name": "r²SCAN", "program": "dft", "known_error": "On alloys and other crystals with few anions or none in our tests, it missed measured formation enthalpies by 0.05 eV per atom and volumes by 1.5% on average. Its competing phases and elements may have used any of our builds. Put on one zero, their energies agreed within 0.13 meV per atom in nine of ten, but about one magnetic run in fifty ended in another state."}, "notes": ["A learned potential took the relaxation's first steps, and DFT finished it. No distortion of lower symmetry was looked for, except any that an order of spins or orbitals brings, so the crystal may be unstable against one.", "The values with spin–orbit coupling rest on a further run, with no atom moved. All the others leave it out.", "The hull is built from a list of measured and predicted phases of these elements, in the same method. Most of those were relaxed by a learned potential and then loosely by DFT, which in a few left the potential's cell as it was.", "In our tests the cohesive energies of 22 transition metals missed by 0.4 eV per atom on average, and a compound carries its elements' errors in proportion.", "The states at the Fermi level are averaged over about 0.1 eV.", "A label such as Ti1 counts that element's sites, in the structure's order.", "The formation energy is relative to ω-Ti (lower in r²SCAN than its usual form), fcc Rh and fcc Ir."], "structure": {"cell": {"a": 5.458, "b": 4.369, "c": 5.473, "beta": 119.76}, "sites": [["Ti", "1a", 0, 0, 0], ["Ti", "1b", 0.3344, 0.5, 0.6724], ["Rh", "1a", 0.502, 0, 0.5041], ["Rh", "1a", 0.9986, 0, 0.5022], ["Rh", "1b", 0.8346, 0.5, 0.1709], ["Ir", "1a", 0.5025, 0, 0.0054], ["Ir", "1b", 0.3366, 0.5, 0.1704], ["Ir", "1b", 0.8335, 0.5, 0.6672]], "relaxed_in": "r²SCAN", "before_relaxation": {"source": "a calculated one from the Open Quantum Materials Database", "space_group": "Pm", "cell": {"a": 5.487, "b": 4.387, "c": 5.498, "beta": 119.81}, "sites": [["Ti", "1a", 0, 0, 0], ["Ti", "1b", 0.3339, 0.5, 0.6686], ["Rh", "1a", 0.5019, 0, 0.5018], ["Rh", "1a", 0.9991, 0, 0.5009], ["Rh", "1b", 0.8337, 0.5, 0.1687], ["Ir", "1a", 0.5011, 0, 0.0022], ["Ir", "1b", 0.3356, 0.5, 0.1678], ["Ir", "1b", 0.834, 0.5, 0.6666]]}}, "values": {"formation_energy_eV_per_atom": -0.693, "energy_above_hull_meV_per_atom": 37, "cohesive_energy_eV_per_atom": 6.58, "band_gap_eV": 0.0, "states_at_fermi_level_per_eV_per_atom": 0.69, "unenhanced_sommerfeld_coefficient_mJ_per_K2_per_mol_of_atoms": 1.62, "density_g_per_cm3": 14.38, "volume_Å3_per_atom": 14.16, "magnetic_order": "none", "formation_energy_with_spin_orbit_eV_per_atom": -0.694, "band_gap_with_spin_orbit_eV": 0.0, "states_at_fermi_level_with_spin_orbit_per_eV_per_atom": 0.72, "dimensions_of_bonding": 3, "is_polar": true, "nearest_neighbours_Å": {"Rh–Ir": 2.68, "Ir–Ir": 2.69, "Rh–Rh": 2.69, "Ti–Ir": 2.7}, "neighbours": {"Ti1 and Ti2": "6 Ir at 2.70 to 2.75 Å and 6 Rh at 2.70 to 2.76 Å [anticuboctahedron]", "Rh1": "6 Ir at 2.69 to 2.74 Å, 4 Ti (2 at 2.70, 1 at 2.73 and 1 at 2.76 Å) and 2 Rh at 2.72 and 2.74 Å [anticuboctahedron]", "Rh2": "4 Ir (2 at 2.68, 1 at 2.72 and 1 at 2.76 Å), 4 Rh (2 at 2.69, 1 at 2.72 and 1 at 2.74 Å) and 4 Ti (2 at 2.70, 1 at 2.72 and 1 at 2.75 Å) [anticuboctahedron]", "Rh3": "2 Rh at 2.69 Å, 6 Ir at 2.69 to 2.75 Å and 4 Ti (2 at 2.70, 1 at 2.74 and 1 at 2.75 Å) [anticuboctahedron]", "Ir1": "2 Ir at 2.69 Å, 6 Rh at 2.69 to 2.76 Å and 4 Ti (2 at 2.70 and 2 at 2.73 Å) [anticuboctahedron]", "Ir2": "4 Ir (2 at 2.69, 1 at 2.73 and 1 at 2.76 Å), 4 Rh (2 at 2.70, 1 at 2.72 and 1 at 2.74 Å) and 4 Ti (2 at 2.70, 1 at 2.72 and 1 at 2.75 Å) [anticuboctahedron]", "Ir3": "6 Rh at 2.68 to 2.75 Å, 4 Ti (2 at 2.70, 1 at 2.72 and 1 at 2.74 Å) and 2 Ir at 2.73 and 2.76 Å [anticuboctahedron]"}, "shortest_distances_of_other_pairs_Å": {"Ti–Ti": 3.82}, "lowest_mixture_of_other_formulas": [{"formula": "TiRhIr2", "space_group": "P4/mmm", "share_of_atoms": 0.667, "formation_energy_eV_per_atom": -0.749, "structure_is_from": "OQMD"}, {"formula": "Ti2Rh5Ir", "space_group": "Pbam", "share_of_atoms": 0.333, "formation_energy_eV_per_atom": -0.692, "structure_is_from": "Alexandria"}], "energy_above_that_mixture_meV_per_atom": 37}, "notes_on_the_results": {"notes": ["Another structure of this formula, one from Alexandria in space group Pmmm, lies 36 meV per atom below the crystal. That structure has a formation energy of −0.729 eV per atom and 14.1 Å³ per atom, and is listed with 8 atoms in its primitive cell. On its own mesh of k-points, that structure's gap is zero in r²SCAN.", "No lower state came from starting with parallel or opposed spins."]}, "run_times": {"relaxation_and_ground_state": ["The learned potential PET-MAD, first guess at the structure, which DFT may not use (8 atoms): 15 s on 4 vCPUs (AMD EPYC).", "r²SCAN single point, 8 runs (8 atoms): from 11 s (288 k-points, light settings) to 84 s (288 k-points, spin-polarised, light settings) on 4 vCPUs, summing to 6.0 min.", "r²SCAN single point, 5 runs: from 15 s (8 atoms, 768 k-points) to 51 s (16 atoms, 168 k-points, spin-polarised, light settings) on 16 vCPUs (Intel Xeon), summing to 2.6 min.", "r²SCAN relaxation, 2 runs (8 atoms): 17 s (320 k-points, 5 steps) and 20 s (768 k-points, 3 steps) on 16 vCPUs (Intel Xeon).", "r²SCAN single point with band energies (8 atoms, 441 k-points, bands at 542 k-points): 34 s on 16 vCPUs (Intel Xeon).", "r²SCAN single point with density of states (8 atoms, 189 k-points, 1,512-point k-mesh for the density of states): 28 s on 16 vCPUs (Intel Xeon).", "r²SCAN+SOC single point with density of states (8 atoms, 189 k-points, 1,512-point k-mesh for the density of states): 66 s on 16 vCPUs (Intel Xeon).", "Together these used 1.8 vCPU-hours."]}}